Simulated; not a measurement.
{"formula": "Sc2ZrOs3Si3", "space_group": "Amm2", "property": "plasma frequency and Fermi velocity", "method": {"name": "r²SCAN", "program": "The DFT code and BoltzTraP2 26.3.1", "known_error": "In our tests on 28 metals, its plasma frequencies missed the measured ones by 13% in the median and were mostly too high, most of all in the magnets Fe and FeSn, at 1.7 and 2.6 times the measured."}, "notes": ["BoltzTraP2 interpolated the bands from 253 irreducible k-points. The sums over the Fermi surface are at 300 K, without spin–orbit coupling. The plasma frequency is Drude's, unscreened. All electrons are taken to have one mean free path λ, which isn't calculated. Correlations that make electrons heavier are left out.", "These are the figures of the magnetic order that is given, and can change much with that order."], "caution": "The crystal's structure or ground state is in some doubt; see the notes after the results.", "structure": {"cell": {"a": 3.469, "b": 11.791, "c": 6.835}, "sites": [["Sc", "4d", 0, 0.2025, 0], ["Zr", "2a", 0, 0, 0.3871], ["Os", "2b", 0.5, 0, 0.0462], ["Os", "4e", 0.5, 0.1246, 0.6696], ["Si", "2a", 0, 0, 0.7967], ["Si", "4e", 0.5, 0.1694, 0.2954]], "relaxed_in": "r²SCAN", "starting_structure": "a calculated one from the Open Quantum Materials Database"}, "values": {"plasma_frequency_eV": 3.02, "rms_fermi_velocity_1e5_m_per_s": 4.68, "resistivity_times_mean_free_path_1e-16_ohm_m2": 26.6, "lowest_plasma_frequency_eV": 1.61, "highest_plasma_frequency_eV": 4.62, "resistivity_times_mean_free_path_along_best_axis_1e-16_ohm_m2": 11.5, "resistivity_times_mean_free_path_along_worst_axis_1e-16_ohm_m2": 85.9, "spin_polarisation_of_current_percent": 10}, "ground_state": {"method": "r²SCAN", "program": "dft", "energy_above_hull_meV_per_atom": 6, "magnetic_order": "ferrimagnetic", "kind_of_order_is_decided_in_this_method": false}, "notes_on_the_results": {"notes": ["The plasma frequency is 4.62 eV along a, 1.84 along c and 1.61 along b, with a root mean square of 3.02.", "The resistivity times λ is 11.5 × 10⁻¹⁶ Ω m² along a, 69.7 along c and 85.9 along b, with a harmonic mean of 26.6.", "The mean plasma frequency is 2.24 eV for the spin of the positive moments and 2.02 eV for the spin of the negative moments, which add in squares. In these sums the two spins have 0.15 and 0.10 states per eV and atom, with root-mean-square velocities of 4.51 and 4.94 × 10⁵ m/s. With one relaxation time, the current's spin polarisation is 10%, in favour of the spin of the positive moments.", "The remaining notes are on the crystal's structure and ground state.", "The magnetic order is undecided, since the lowest states are too close to rank with confidence. DFT often gives a metal weak moments that the real one lacks, so this one's may not be real."]}, "run_times": {"this_property": ["r²SCAN single point with band energies, 3 runs (9 atoms, 600 k-points, spin-polarised): from 25 s (bands at 100 k-points) to 59 s (bands at 320 k-points) on 16 vCPUs (Intel Xeon), summing to 2.2 min.", "BoltzTraP2, band interpolation and Boltzmann transport, 2 runs (9 atoms, 10 bands): 5 s (253 irreducible k-points) and 6 s (100 irreducible k-points) on 4 vCPUs (AMD EPYC).", "Together these used 35 vCPU-minutes."]}}